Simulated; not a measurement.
{"guest": "Zn", "face": "ScSi(010)", "about": "Zn in place of Si, from the face inwards. That bears on whether it gathers at the face of a growing film of ScSi, or is buried in it. The face was cut from the crystal with a = 3.98, b = 9.87, c = 3.66 Å, with Sc outermost.", "method": "Plane-wave PAW DFT in VASP 6.6.1, with its usual datasets at 450 eV. rev-vdW-DF2 made the structures, from the proposals of the learned potential PET-MAD. RPBE, BEEF-vdW and r²SCAN+rVV10 are single points on those, with all lengths scaled to each one's own lattice. The face is an ideal one, in a small cell with no other defect, and energies are electronic unless they say otherwise. The slab is Sc24Si24, 12.5 Å thick with its lowest 16 atoms held, in a cell of 0.58 nm² by 26.1 Å. Its k-mesh is 3×3 for structures and 4×4 shifted for energies, which are extrapolated from a Gaussian smearing of 0.2 eV, and have a dipole correction. The slab's runs have no spin, and each state was tested for a magnet from one start in rev-vdW-DF2. Against rev-vdW-DF2's, lengths are +1.2% in RPBE, +0.1% in BEEF-vdW, +0.2% in r²SCAN+rVV10. The guest is counted from solid Zn, and the atom that it replaces from solid Si, which needn't be in equilibrium with this compound.", "search": "One Si atom was replaced in each of 3 of its planes. At each site, PET-MAD relaxed 32 starts up to 1.5 Å off the site, and DFT the lowest one or two that stayed within 2.4 Å of it and left the other atoms on theirs. Any structure in which whole planes of the film had slid was set aside, even if lower, since these values are for the unfaulted film. The guest may be lower between the atoms, on top of the face, or where a neighbour has filled the site, none of which is sought here, and nor is any barrier.", "known_errors": ["Our check against measurements, mostly quoted ones, had only lone atoms in pure metals, with no halogen and only two on a lattice site. It added the interstitials' zero-point energies. For the deepest H's energy against the enthalpy of solution in the bulk, in 14 cases (H), rev-vdW-DF2 was off by a mean 0.11 eV (24% of their mean size), and by 21% in the changes between them, which met our mark. The first figure is 42% in RPBE, 52% in BEEF-vdW and 23% in r²SCAN+rVV10. For the face's state against the deepest, beside the enthalpy of segregation, in 15 cases (C, S, Si and H), rev-vdW-DF2 was off by a mean 0.29 eV (23% of their mean size), and by 56% in the changes between them, which missed our mark. The first figure is 25% in RPBE, 25% in BEEF-vdW and 30% in r²SCAN+rVV10. Those on a lattice site were off by 0.70 eV (50%) and 0.75 eV (79%), against measurements that we had marked beforehand as weak.", "In random samples, the differences between a case's states and tops moved by a mean 0.01 eV (1% of their mean size) and at most 0.10 eV, in 174 cases, with two more k-points each way in rev-vdW-DF2. Lone atoms' formation energies then moved by a mean 0.01 eV (1% of their mean size) and at most 0.14 eV, in 171 cases. The Bader charges' grid wasn't tested.", "Our DFT code, a second code with its own datasets, differed on the energies between states and tops by a mean 0.02 eV (1% of their mean size) and at most 0.14 eV, in 122 cases, and in r²SCAN+rVV10 by a mean 0.02 eV (1% of their mean size) and at most 0.15 eV, in 122 cases. It didn't repeat the formation energies.", "On lattice sites, a larger slab moved those differences in rev-vdW-DF2 by a mean 0.11 eV (13% of their mean size) and at most 0.53 eV, in 18 cases, and the formation energies by a mean 0.09 eV (5% of their mean size) and at most 0.59 eV, in 20 cases.", "Between the atoms, a larger slab moved those differences in rev-vdW-DF2 by a mean 0.08 eV (4% of their mean size) and at most 0.37 eV, in 9 cases, and the formation energies by a mean 0.05 eV (4% of their mean size) and at most 0.20 eV, in 9 cases.", "With three times the starts, on the same potential, 1 of 119 states and 1 of 15 tops were new or over 0.05 eV lower."], "sites": [{"site_under_the_outermost_atoms_Å": 0.4, "the_guest_lies": "in the site", "formation_energy_eV": {"rev-vdW-DF2": 0.77, "RPBE": 0.72, "BEEF-vdW": 0.78, "r²SCAN+rVV10": 0.73, "range": "0.06 eV, 8% of their mean size", "signs": "agree"}, "energy_over_that_at_5.4_Å_eV": {"rev-vdW-DF2": -0.3, "RPBE": -0.28, "BEEF-vdW": -0.32, "r²SCAN+rVV10": -0.3, "range": "0.04 eV, 13% of their mean size", "signs": "agree"}, "in_rev-vdW-DF2": {"move_off_the_site_Å": 0.11, "height_over_the_clean_face's_outermost_atoms_Å": -0.28, "nearest_neighbours_Å": {"Si": [2.51, 2.51], "Sc": [2.74, 2.74, 2.74, 2.74]}, "bader_charge_e": -1.07, "largest_move_of_a_film_atom_Å": 0.06, "it_and_its_neighbours_Å": "Zn 0.00 0.00 -0.28; Si 0.00 -1.81 -2.02; Si 0.00 1.81 -2.02; Sc 2.00 -1.84 0.02; Sc 2.00 1.84 0.02; Sc -2.00 -1.84 0.02; Sc -2.00 1.84 0.02"}}, {"site_under_the_outermost_atoms_Å": 2.1, "the_guest_lies": "in the site", "formation_energy_eV": {"rev-vdW-DF2": 0.91, "RPBE": 0.86, "BEEF-vdW": 0.94, "r²SCAN+rVV10": 0.86, "range": "0.08 eV, 9% of their mean size", "signs": "agree"}, "energy_over_that_at_5.4_Å_eV": {"rev-vdW-DF2": -0.16, "RPBE": -0.14, "BEEF-vdW": -0.16, "r²SCAN+rVV10": -0.16, "range": "0.02 eV, 13% of their mean size", "signs": "agree"}, "in_rev-vdW-DF2": {"move_off_the_site_Å": 0.04, "height_over_the_clean_face's_outermost_atoms_Å": -2.04, "nearest_neighbours_Å": {"Si": [2.48, 2.48], "Sc": [2.78, 2.79, 2.79, 2.79, 2.79, 2.87, 2.87]}, "bader_charge_e": -1.14, "largest_move_of_a_film_atom_Å": 0.03, "it_and_its_neighbours_Å": "Zn 0.00 0.00 -2.04; Si 0.00 1.84 -0.38; Si 0.00 -1.84 -0.38; Sc 0.00 0.00 -4.82; Sc -2.00 -1.85 -2.63; Sc -2.00 1.85 -2.63; Sc 2.00 1.85 -2.63; Sc 2.00 -1.85 -2.63; Sc -1.99 0.00 0.03; Sc 1.99 0.00 0.03"}}, {"site_under_the_outermost_atoms_Å": 5.4, "the_guest_lies": "in the site", "formation_energy_eV": {"rev-vdW-DF2": 1.07, "RPBE": 1.0, "BEEF-vdW": 1.1, "r²SCAN+rVV10": 1.03, "range": "0.10 eV, 10% of their mean size", "signs": "agree"}, "in_rev-vdW-DF2": {"move_off_the_site_Å": 0.03, "height_over_the_clean_face's_outermost_atoms_Å": -5.36, "nearest_neighbours_Å": {"Si": [2.44, 2.44], "Sc": [2.77, 2.77, 2.77, 2.77, 2.78]}, "bader_charge_e": -1.12, "largest_move_of_a_film_atom_Å": 0.04, "it_and_its_neighbours_Å": "Zn 0.00 0.00 -5.36; Si 0.00 -1.82 -6.98; Si 0.00 1.82 -6.98; Sc 2.00 1.84 -4.80; Sc 2.00 -1.84 -4.80; Sc -2.00 1.84 -4.80; Sc -2.00 -1.84 -4.80; Sc 0.00 0.00 -2.58"}}], "doubts": ["Some of these results are doubtful; see the notes after them."], "notes_on_the_results": {"doubts": ["The state at 2.1 Å may be a magnet, as its test with spin gave no usable energy.", "The state at 5.4 Å may be a magnet, as its test with spin gave no usable energy."]}, "run_times": ["rev-vdW-DF2 single points on a crystal at several volumes in VASP, 3 runs (2 to 4 atoms): 395 to 665 s each on 16 vCPUs (AMD EPYC).", "RPBE single points on a crystal at several volumes in VASP, 3 runs (2 to 4 atoms): 23 to 237 s each on 16 vCPUs (AMD EPYC).", "BEEF-vdW single points on a crystal at several volumes in VASP, 3 runs (2 to 4 atoms): 263 to 801 s each on 16 vCPUs (AMD EPYC, Intel Xeon).", "r²SCAN+rVV10 single points on a crystal at several volumes in VASP, 3 runs (2 to 4 atoms): 166 to 716 s each on 16 vCPUs (AMD EPYC, Intel Xeon).", "a search with the learned potential PET-MAD, 4 runs (48 atoms): 32 to 41 s each on 16 vCPUs (AMD EPYC, Intel Xeon).", "rev-vdW-DF2 relaxation of a slab in VASP, with the learned potential PET-MAD choosing the steps, 5 runs (48 atoms): 473 to 819 s each on 16 vCPUs (AMD EPYC, Intel Xeon).", "rev-vdW-DF2 single point on a slab in VASP, with Bader's charges by critic2, 8 runs (48 atoms): 404 to 1,227 s each on 16 vCPUs (AMD EPYC, Intel Xeon).", "RPBE, BEEF-vdW and r²SCAN+rVV10 single points on a slab in VASP, 4 runs (48 atoms): 1,628 to 2,231 s each on 16 vCPUs (AMD EPYC, Intel Xeon).", "rev-vdW-DF2 test for spin in VASP, 4 runs (48 atoms): 1,075 to 1,784 s each on 16 vCPUs (AMD EPYC, Intel Xeon)."]}